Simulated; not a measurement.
{"title": "The residual resistivity of Al3Sc (L12) with Cu on sites of Al, 12.0 for each 100 of all its sites, which is 16% of its Al sites", "composition, at.%": {"Sc": 25.0, "Al": 63.0, "Cu": 12.0}, "the perfect crystal": "Al3Sc (L12), Pm-3m (221)", "series": ["The residual resistivity of Al3Sc (L12) with Cu on sites of Al", "The residual resistivity of Al3Sc (L12) with defects, about 12 for each 100 of all the crystal's sites", "The residual resistivity of aluminides with Cu on sites of Al, about 12 for each 100 of all the crystal's sites"], "method": "The Kubo–Greenwood formula, summed by our own script on the levels and velocities of plane-wave PAW DFT in VASP 6.6.1, in r²SCAN, PBEsol and LDA, all on structures that PBEsol relaxed at 400 eV on 2×2×2 k-points. Each method has one self-consistent run on each cell, on 8 other inequivalent k-points, at 400 eV, with a Gaussian smearing of 0.1 eV and the PBE PAW datasets Al, Sc_sv and Cu. The runs have no spin, and no moments were tried. A periodic cell conducts perfectly by itself, so each one's conductivity, as a mean over directions, was summed with an added scattering rate η of 0.1 to 0.5 eV (a Lorentzian's half width), and fitted to 1/(ρ + aη) + cη. The result is the cells' mean ρ, and the extrapolation is our own. The atoms are at rest, so it leaves out phonons, as well as grain boundaries, surfaces, spin–orbit coupling and localisation beyond the cell.", "structures found by": "Three supercells of different shapes each had 52 Sc and 156 Al sites. In each, 25 random Al atoms were replaced by Cu. Each cell was shaken and relaxed on the learned potential PET-MAD, and PBEsol then relaxed its atoms and its cell. The disorder is frozen in, and wasn't annealed. We didn't calculate whether the crystal would hold so much, or would hold it in this form, so a real film may instead have other defects, clusters or a second phase.", "our tests": "We compared about 680 of our results with about 3 defects for each 100 sites, in PBEsol, with the dilute limit by another method and program, which they needn't match exactly. In hosts with ample carriers, about 530 defects with no spin gave a median of 0.99 times that limit, with four fifths between 0.78 and 1.22 times, and all between 0.3 and 2.5. Another 70 weak scatterers, whose limit is under 5 µΩ·cm, gave 0.8 to 2.3 times, and 34 that were run with spin 0.2 to 1.9. In semimetals and other hosts with few carriers, 46 gave 0.1 to 3.3 times. That leaves out the cases that we call unresolved and ten whose guests lay in another place, and no larger amount was compared. The functionals share these errors, so their spread is no bound on them.", "lab check": "This method narrowly passed its lab check on crystals. r²SCAN (or PBEsol, for three with moments) was off by a factor of 1.32 on average, where our limit for passing is 1.35, against the measured residual resistivities of 21 crystals with 2 to 26% of vacancies or solutes. It gave 0.6 to 1.3 times the measured value, but 3.5 times for one nitride whose perfect crystal is unstable. It put in the right order all ten pairs that differ only in amount, and whose measured values differ by over 20%. None had interstitials or exchanged atoms, and none was of NiAl, TiN, Ru, Mo, Rh or Ir.", "results": {"r²SCAN": {"the residual resistivity, in µΩ·cm": 48.1, "the same from each cell alone, µΩ·cm": [50.1, 49.9, 44.2], "the same from η of 0.2 to 0.6 eV, µΩ·cm": 52.9, "the same for the perfect crystal, which should give zero, µΩ·cm": 0.2, "states at the Fermi level, per eV and atom": 0.32, "the perfect crystal's states there": 0.29}, "PBEsol": {"the residual resistivity, in µΩ·cm": 47.6, "the same from each cell alone, µΩ·cm": [49.8, 49.5, 43.5], "the same from η of 0.2 to 0.6 eV, µΩ·cm": 52.8, "the same for the perfect crystal, which should give zero, µΩ·cm": 0.3, "states at the Fermi level, per eV and atom": 0.35, "the perfect crystal's states there": 0.31}, "LDA": {"the residual resistivity, in µΩ·cm": 47.6, "the same from each cell alone, µΩ·cm": [49.4, 50.0, 43.5], "the same from η of 0.2 to 0.6 eV, µΩ·cm": 52.9, "the same for the perfect crystal, which should give zero, µΩ·cm": 0.3, "states at the Fermi level, per eV and atom": 0.36, "the perfect crystal's states there": 0.31}}, "the methods' range, as % of their mean": 1, "the resistivity over the number of defects for each 100 of all the sites, µΩ·cm": {"r²SCAN": 4.0, "PBEsol": 4.0, "LDA": 4.0}, "each element's rough share of the states at the Fermi level within the atoms' spheres, in r²SCAN, %": {"Sc": 63, "Al": 21, "Cu": 16}, "the relaxed cells, in PBEsol": {"density, g/cm³": 3.63, "the perfect crystal's density, g/cm³": 3.09, "swelling over the perfect crystal with as many sites, % by volume (unsure by 0.5 points or more)": -3.0, "the largest principal strain of any cell against the perfect crystal, at equal volumes, % (unsure by up to 2 points)": 0.2, "rms move of the atoms from their sites, Å": 0.08, "shortest and typical distance from an atom of the first element to the nearest of the second, Å": {"Cu–Cu": [2.78, 2.88], "Cu–Sc": [2.76, 2.85], "Cu–Al": [2.65, 2.73], "Sc–Sc": [3.92, 3.99], "Sc–Al": [2.76, 2.82], "Al–Al": [2.72, 2.8]}}, "the first cell": {"vectors, Å": [[-0.003, 8.066, -12.12], [-0.001, 12.101, 8.081], [16.146, -0.003, 0.002]], "atoms, Å": [["Al", 16.09, 10.07, -10.04], ["Al", 2.01, 8.01, -10.06], ["Al", 2.01, 1.98, -0.02], ["Al", 0.04, 6.07, -1.97], ["Al", 2.07, 4.17, -1.96], ["Al", 2.06, 6.04, -3.99], ["Al", 0.1, 6.13, 2.0], ["Al", 2.0, 4.06, 1.97], ["Al", 16.11, 10.08, -6.07], ["Al", 2.07, 8.23, -6.03], ["Al", 2.05, 10.09, -8.07], ["Al", 2.01, 8.11, -2.04], ["Al", 16.08, 9.99, 2.07], ["Al", 1.96, 10.05, 0.02], ["Al", 0.06, 10.14, 6.06], ["Al", 2.01, 16.11, -6.04], ["Al", 2.0, 10.07, 4.04], ["Al", 16.12, 14.12, -6.04], ["Al", 2.06, 11.97, -6.01], ["Al", 2.02, 6.09, 4.04], ["Al", 1.91, 11.99, -2.05], ["Al", 1.98, 14.09, -3.94], ["Al", 0.04, 14.15, 2.01], ["Al", 1.98, 12.08, 2.03], ["Al", 1.96, 14.12, -0.06], ["Al", 0.06, 1.96, -2.01], ["Al", 2.01, 14.12, 4.05], ["Al", 16.14, 18.13, -2.01], ["Al", 1.97, 16.13, -1.99], ["Al", 2.0, 18.19, -4.09], ["Al", 0.24, 6.0, -6.11], ["Al", 4.04, 10.08, -10.08], ["Al", 6.07, 8.04, -10.09], ["Al", 6.07, 2.01, -0.02], ["Al", 6.0, 4.07, -2.03], ["Al", 6.0, 6.06, -4.05], ["Al", 3.87, 6.12, 1.96], ["Al", 6.04, 4.06, 2.02], ["Al", 5.98, 6.06, -0.04], ["Al", 6.01, 8.09, -6.06], ["Al", 6.01, 10.11, -8.0], ["Al", 4.01, 10.12, -2.06], ["Al", 5.99, 8.03, -2.03], ["Al", 6.01, 10.13, -4.06], ["Al", 3.96, 10.03, 2.01], ["Al", 6.01, 8.06, 2.0], ["Al", 6.03, 10.14, -0.08], ["Al", 3.98, 10.12, 6.06], ["Al", 6.11, 15.99, -6.0], ["Al", 6.04, 10.06, 4.06], ["Al", 4.04, 14.1, -6.0], ["Al", 6.06, 12.18, -6.02], ["Al", 6.08, 14.12, -8.06], ["Al", 4.16, 14.05, -2.07], ["Al", 3.94, 14.15, 2.0], ["Al", 6.03, 12.09, 2.0], ["Al", 6.05, 14.05, -0.03], ["Al", 3.96, 1.98, -2.02], ["Al", 6.05, 12.09, 6.06], ["Al", 6.05, 14.12, 4.03], ["Al", 3.98, 18.12, -1.98], ["Al", 6.07, 16.08, -2.08], ["Al", 6.07, 18.11, -4.04], ["Al", 3.83, 6.0, -6.13], ["Al", 6.04, 16.14, 2.0], ["Al", 6.06, 6.03, -8.08], ["Al", 8.07, 10.08, -10.09], ["Al", 10.1, 8.01, -10.05], ["Al", 10.1, 2.01, 0.04], ["Al", 8.08, 6.06, -2.03], ["Al", 10.1, 3.99, -2.08], ["Al", 10.09, 6.1, -4.06], ["Al", 8.09, 6.07, 2.02], ["Al", 10.1, 4.06, 2.05], ["Al", 10.1, 6.05, -0.01], ["Al", 8.12, 10.07, -6.06], ["Al", 10.1, 10.05, -8.02], ["Al", 8.03, 10.15, -2.03], ["Al", 10.09, 8.1, -2.03], ["Al", 10.1, 10.08, -4.11], ["Al", 8.06, 10.09, 2.01], ["Al", 10.14, 8.13, 2.04], ["Al", 10.13, 10.11, 0.03], ["Al", 8.11, 10.02, 6.05], ["Al", 10.15, 10.05, 4.12], ["Al", 10.04, 12.27, -6.0], ["Al", 10.04, 14.22, -7.95], ["Al", 7.97, 14.06, -2.09], ["Al", 10.14, 12.25, -2.09], ["Al", 8.14, 14.1, 2.06], ["Al", 10.13, 12.08, 2.07], ["Al", 10.14, 14.12, -0.04], ["Al", 8.14, 2.01, -2.07], ["Al", 10.12, 12.11, 6.03], ["Al", 8.18, 18.1, -1.99], ["Al", 10.14, 16.01, -2.04], ["Al", 10.15, 18.1, -4.18], ["Al", 8.23, 6.1, -6.13], ["Al", 10.1, 16.1, 2.02], ["Al", 12.17, 10.09, -10.03], ["Al", 14.12, 8.04, -10.09], ["Al", 14.12, 1.98, -0.04], ["Al", 12.13, 6.06, -2.02], ["Al", 14.14, 4.04, -2.01], ["Al", 14.15, 6.06, -4.08], ["Al", 12.14, 6.11, 2.04], ["Al", 14.13, 4.0, 2.09], ["Al", 14.15, 6.09, 0.08], ["Al", 12.12, 10.06, -6.1], ["Al", 14.13, 8.1, -6.1], ["Al", 12.11, 10.12, -2.01], ["Al", 14.18, 8.12, -2.0], ["Al", 14.18, 10.08, -3.98], ["Al", 14.11, 10.03, 0.1], ["Al", 14.07, 16.43, -6.04], ["Al", 12.05, 14.21, -6.01], ["Al", 14.11, 12.06, -6.12], ["Al", 14.14, 6.1, 4.01], ["Al", 14.19, 12.11, -2.01], ["Al", 14.12, 14.13, -3.95], ["Al", 12.09, 14.1, 2.05], ["Al", 14.08, 11.96, 2.07], ["Al", 14.14, 14.11, -0.1], ["Al", 12.08, 1.99, -2.06], ["Al", 14.07, 11.81, 6.08], ["Al", 14.13, 14.08, 4.07], ["Al", 12.09, 18.12, -2.01], ["Al", 14.13, 16.11, -2.05], ["Al", 11.96, 6.11, -6.11], ["Al", 14.15, 4.04, -6.06], ["Al", 14.13, 6.05, -8.03], ["Sc", 16.13, 8.06, -12.1], ["Sc", 0.01, 4.05, -4.01], ["Sc", 16.12, 4.01, 0.02], ["Sc", 0.02, 8.06, -8.06], ["Sc", 0.02, 8.05, -4.06], ["Sc", 0.02, 8.08, -0.01], ["Sc", 16.13, 8.07, 4.1], ["Sc", 0.04, 12.13, -8.07], ["Sc", 16.12, 12.09, -4.07], ["Sc", 16.12, 12.06, 0.05], ["Sc", 16.13, 12.09, 4.03], ["Sc", 16.14, 16.15, -4.05], ["Sc", 16.12, 16.13, -0.01], ["Sc", 4.05, 8.05, -12.09], ["Sc", 4.03, 4.02, -4.05], ["Sc", 4.04, 4.01, 0.02], ["Sc", 4.04, 8.06, -8.09], ["Sc", 4.02, 8.08, -4.06], ["Sc", 4.0, 8.09, -0.04], ["Sc", 4.05, 8.05, 4.08], ["Sc", 4.02, 12.14, -8.1], ["Sc", 4.02, 12.08, -4.04], ["Sc", 3.97, 12.09, 0.0], ["Sc", 4.03, 12.1, 4.02], ["Sc", 4.0, 16.14, -4.03], ["Sc", 4.05, 16.09, -0.04], ["Sc", 8.1, 20.14, -4.05], ["Sc", 8.05, 4.07, -4.06], ["Sc", 8.07, 4.04, -0.01], ["Sc", 8.05, 8.08, -8.09], ["Sc", 8.04, 8.08, -4.03], ["Sc", 8.06, 8.08, -0.01], ["Sc", 8.04, 8.09, 4.01], ["Sc", 8.08, 12.1, -8.08], ["Sc", 8.06, 12.11, -4.06], ["Sc", 8.12, 12.11, 0.01], ["Sc", 8.06, 12.06, 4.04], ["Sc", 8.14, 16.08, -4.06], ["Sc", 8.07, 16.08, -0.01], ["Sc", 12.09, 8.06, -12.1], ["Sc", 12.13, 4.05, -4.05], ["Sc", 12.12, 4.03, 0.02], ["Sc", 12.11, 8.05, -8.09], ["Sc", 12.14, 8.09, -4.03], ["Sc", 12.1, 8.07, -0.02], ["Sc", 12.16, 8.12, 4.03], ["Sc", 12.06, 12.16, -8.05], ["Sc", 12.15, 12.1, -4.06], ["Sc", 12.13, 12.11, 0.0], ["Sc", 12.12, 12.06, 4.05], ["Sc", 12.1, 16.14, -4.03], ["Sc", 12.13, 16.13, 0.01], ["Cu", 2.01, 6.05, -0.01], ["Cu", 16.12, 10.09, -2.02], ["Cu", 2.0, 10.08, -4.04], ["Cu", 1.98, 8.09, 2.04], ["Cu", 0.01, 14.09, -2.02], ["Cu", 2.02, 12.11, 6.06], ["Cu", 2.01, 16.09, 2.01], ["Cu", 2.02, 6.02, -8.14], ["Cu", 4.05, 6.06, -2.02], ["Cu", 4.06, 10.1, -6.07], ["Cu", 6.04, 12.08, -2.03], ["Cu", 6.06, 14.1, -4.05], ["Cu", 10.09, 8.09, -6.06], ["Cu", 10.11, 16.15, -6.08], ["Cu", 8.05, 14.11, -6.07], ["Cu", 10.1, 14.11, -4.04], ["Cu", 10.1, 14.11, 4.05], ["Cu", 10.09, 6.04, -8.1], ["Cu", 14.13, 10.09, -8.07], ["Cu", 12.07, 10.09, 2.02], ["Cu", 14.16, 8.04, 2.03], ["Cu", 12.04, 10.09, 6.05], ["Cu", 14.14, 10.08, 4.0], ["Cu", 12.11, 14.12, -2.03], ["Cu", 14.12, 18.15, -3.94]]}, "run_times": ["relaxations with the learned potential PET-MAD, and not DFT, 4 runs (208 atoms): 43 to 51 s each on 4 vCPUs (AMD EPYC).", "PBEsol relaxation, in VASP, 4 runs (208 atoms): 578 to 3,058 s each on 32 vCPUs (AMD EPYC).", "r²SCAN single point with optical matrix elements, in VASP, 6 runs (208 atoms): 1,644 to 6,097 s each on 32 vCPUs (AMD EPYC).", "PBEsol single point with optical matrix elements, in VASP, 6 runs (208 atoms): 1,026 to 4,478 s each on 32 vCPUs (AMD EPYC, Intel Xeon).", "LDA single point with optical matrix elements, in VASP, 6 runs (208 atoms): 1,323 to 2,585 s each on 32 vCPUs (AMD EPYC, Intel Xeon)."]}